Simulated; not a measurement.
{"formula": "Ca2Mg2As2O", "space_group": "I4/mmm", "property": "band gap under pressure", "method": {"name": "r²SCAN, from cells of slightly less and more volume with the shape and atoms relaxed, at 0 K", "program": "dft", "known_error": "In our tests of r²SCAN on nine mostly stiff crystals without moments, the gap's dE/d ln V was on average 1.0 eV from the measured one and its dE/dP 7 meV per GPa, though a soft crystal's error per GPa can be many times that."}, "notes": ["The remaining notes are on the crystal's structure and ground state.", "The gap in r²SCAN is typically 20 to 30% too narrow, by our tests."], "values": {"gap_slope_with_pressure_meV_per_GPa": -21.8, "gap_slope_with_log_volume_eV": 1.55, "least_direct_gap_slope_with_log_volume_eV": 1.1, "hydrostatic_bulk_modulus_GPa": 70.9}, "structure": {"cell": {"a": 4.208, "c": 14.993}, "sites": [["Ca", "4e", 0, 0, 0.1655], ["Mg", "4c", 0, 0.5, 0], ["As", "4e", 0, 0, 0.3698], ["O", "2a", 0, 0, 0]], "relaxed_in": "r²SCAN", "starting_structure": "a calculated one, made by putting other elements into a structure from the Materials Project or the Crystallography Open Database and relaxing it with the learned potential PET-OMat"}, "ground_state": {"method": "r²SCAN", "program": "dft", "energy_above_hull_meV_per_atom": 12, "band_gap_eV": 1.42, "magnetic_order": "none"}, "notes_on_the_results": {"notes": ["With 2% less and more volume (steps of 0.02 in ln V), and the shape and atoms relaxed, the pressure changes by +1.48 and −1.36 GPa, which is a bulk modulus of 70.9 GPa. Each 1% of volume changes a by 0.31% and c by 0.39%.", "The r²SCAN gap changes by −32 meV when squeezed and by +30 meV when stretched, so dE/d ln V is 1.55 eV and dE/dP is −21.8 meV per GPa.", "The least direct gap changes by −23 meV when squeezed and by +21 meV when stretched, so its dE/d ln V is 1.10 eV and its dE/dP is −15.5 meV per GPa."]}, "run_times": {"this_property": ["r²SCAN relaxation in a fixed cell, 5 runs (7 atoms, 400 k-points): from 13 s (1 step) to 23 s (4 steps) on 4 vCPUs (AMD EPYC), summing to 95 s.", "r²SCAN single point with band energies, 3 runs (7 atoms, 64 k-points, bands at 39 k-points): 9 to 10 s each on 4 vCPUs (AMD EPYC), summing to 29 s.", "Together these used 8.3 vCPU-minutes."]}}